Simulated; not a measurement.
{"title": "Selective deposition: MoO₂Cl₂ [dichlorodioxomolybdenum] on a layer of the inhibitor SiMe₂(NMe₂)₂ [bis(dimethylamino)dimethylsilane] on bare cubic TaN(100), distorted", "layer": {"each_molecule_binds_by": "SiMe₂(NMe₂)₂ → SiC₄H₁₂N* + C₂H₆N*", "molecules_in_the_full_cell": 2, "molecules_per_nm2": 1.3, "note": "The layer is taken as given here, whether or not it would form and last at a process's temperature."}, "notation": "A star marks what is bound to the surface, and an inhibitor's group is written as its formula in square brackets.", "series": [{"series": "Selective deposition: MoO₂Cl₂ [dichlorodioxomolybdenum] on a layer of SiMe₂(NMe₂)₂ [bis(dimethylamino)dimethylsilane] on each surface", "what_changes": "the surface"}, {"series": "Selective deposition: each precursor on a layer of SiMe₂(NMe₂)₂ [bis(dimethylamino)dimethylsilane] on bare cubic TaN(100), distorted", "what_changes": "the precursor"}, {"series": "Selective deposition: MoO₂Cl₂ [dichlorodioxomolybdenum] on a layer of each inhibitor on bare cubic TaN(100), distorted", "what_changes": "the inhibitor"}], "method": {"slab": "The slab was cut from the bulk crystal, with 3 atomic layers. The lowest is held at the bulk's places. The best arrangements from annealing with the learned potential PET-MAD-S were at most 0.01 eV lower in DFT. Learned potentials proposed the layer's packing. For this record DFT relaxed all but the 32 held atoms of the slab's 150 (Ta₄₈Si₂C₁₂H₃₆N₅₂), in a periodic cell of 12.41 by 12.41 Å at 90° (1.54 nm²) that is 22.5 Å high. Those atoms and that height are the full layer's.", "dft": "Plane-wave PAW DFT, with a cutoff of 540 eV (around which the plane waves fade out), a 3×3 mesh of k-points centred on Γ, Gaussian smearing of 0.2 eV and a dipole correction. Each gas is one molecule in a box, at the same cutoff. Structures were converged on r²SCAN+rVV10's own forces, to 0.05 eV/Å, or at worst 0.1, unless a doubt says otherwise, by our optimiser, in which a learned potential only chooses the next point. Each energy is then a single point with a search for lower electronic states, magnetic ones included. The values in optB88-vdW and rev-vdW-DF2 are such single points on r²SCAN+rVV10's structures, and not those methods' own minima or saddles.", "search": "The structures were proposed by the potential PET-MAD (PET-MAD-S 1.6, learned from r²SCAN without spin), with D3(BJ) added. It would flatten this face, so its forces on the face's atoms were shifted to vanish at the clean slab's structure in DFT. For binding, the whole precursor was dropped on the layer from up to 32 starts, and the lowest were briefly annealed with the layer. A reaction's own start counts as bound too, unless the potential's way in to it has a hump that would hinder it. A lower start behind such a hump is noted, or listed as a reaction if it binds by over 1.8 eV. Each search's energies count from the lowest, in DFT, of a few forms of the layer alone, among them any lower one that it had itself made. These reactions were searched, unless a note says otherwise: the sort that is fastest on the clean face and up to two others, at the roomiest places that the layer leaves, and the likeliest of a few sorts of attack on the inhibitor. For each, the precursor was lowered into the layer from up to 32 starts, held with its bonds half made, and annealed. The lowest structures were climbed to saddles, or scanned along those bonds. Where the top was low, the precursor was also drawn back out by stages, to look for a higher point on its way in. DFT then converged the best path's top and its products, but didn't follow the path between them. A saddle has a negative curvature in DFT along the reacting bonds, and may have soft unstable motions besides. Where none was reached, the top is a structure that springs held, without the springs' energy, which can lie above or below the true saddle. Where the way in has a top too, the values are for the one whose free energy at 500 K is estimated to be higher, and each rate takes whichever is higher by its own method and temperature. A second learned potential also annealed some of the best structures, and its structure is used where DFT found that clearly lower. A lower pose or path, or another reaction altogether, may exist.", "states": "All of these are r²SCAN+rVV10's, unless a key names another method. An atom's number is its place in the cell, and a bonded neighbour is any atom within about 1.3 times the sum of the covalent radii, which at a saddle can be a mere contact. Energies count from the surface before the step, with any arriving gas far away. Atoms' moments are Hirshfeld's. The dipole is the whole cell's, and is positive where its positive end is on top. The room above a site is the mean distance to the inhibitors' nearest heavy atom from points 1.5, 3 and 4.5 Å above it, each counted up to 6 Å. Positions are those of the precursor and the atoms that hold it, with the vacuum along +z.", "rates": "Rates are by transition-state theory, from each named method's energies on r²SCAN+rVV10's structures, with a value for each temperature. The spread is the range of the methods' logarithms. rev-vdW-DF2 and optB88-vdW are close kin, so their agreement shows little. Gases are ideal, with their translation, rigid rotation, symmetry number and spin. Vibrations from the clean face are r²SCAN+rVV10's harmonic ones for the same sort of state without the inhibitor, so they leave out any entropy that crowding takes. Estimated vibrations come from a rule of ours, which turns a gas's rigid motions into soft vibrations and is fitted to calculated ones, so their prefactors are only typical ones. On 919 calculated states, most of them outside that fit, it misses the free energy's thermal part by 12% on average (about 13-fold in a rate at 280 °C), and by far more with bulky ligands, so it's shifted to match a like calculated state where there is one. Every site is taken to cover 0.2 nm², to match the calculated one, to ignore its neighbours and to trap each molecule that strikes it while it's empty. Desorption follows from that by detailed balance. “At once” marks a constant over kT/h, about 10¹³ s⁻¹, where this theory fails and no spread is given. A reaction's rate is how fast an unreacted site is converted for good, if that were its only reaction. A product can fall back until its by-product leaves, or until a further step uses it up, which is assumed to take a second. Only the time that a site spends unreacted is counted, so a rate can exceed that step's. The rate includes the wait for a molecule, so it can't exceed the collisions, and methods that all reach that limit may still differ on the barrier. Tunnelling, other conformers and a weakly bound molecule's free gliding are left out, so the spread isn't the whole error. These are single steps on an ideal face, and not rates of growth."}, "known_errors": ["A second check judged r²SCAN+rVV10's mean errors by pass marks that we fixed beforehand. Its measurements are mostly of small molecules, and its desorptions mostly of weakly bound ones, near 200 K. The 55 free-energy barriers to desorption from metals were 22% off, mostly too high, which passes, but is no better than guessing one value for all (rev-vdW-DF2 was 30% off, mostly too low, and misses). Without Au and Ag r²SCAN+rVV10's error is 32%, which would miss. The 31 on bare oxides and graphite were 18% off, which passes (rev-vdW-DF2 was 29% off, and misses). The 20 prefactors of desorption were 1.5 decades off, mostly too high, which only just passes, but is no better than guessing one value for all. The 16 free-energy barriers to a first reaction on metals were 26% off, mostly too low, which misses (rev-vdW-DF2 was 26% off, mostly too low, and misses). The 14 free-energy barriers to a layer's decomposition on metals were 51% off, mostly too high, which misses, and is no better than guessing one value for all (rev-vdW-DF2 was 50% off, and misses). The worst was four times too high, in a perfect layer that left its fragments no free site, and 3 more layers gave no value. The 10 chances that a precursor reacts at a collision were 4.2 decades off, too high in 8, which misses, and is no better than guessing one value for all (rev-vdW-DF2 was 4.0 decades off, too high in 8, and misses). About half of those references are our estimates from the dose that saturates a face, whereas the calculation is for its best site. The 12 chances that H₂ or CH₄ reacts at a collision with a metal were 1.6 decades off, too high in 12, which passes (rev-vdW-DF2 was 1.0 decades off, too high in 10, and passes). The 43 full layers' densities were 27% off, which misses. On metals the outcome was right for 42 of 43 molecules that react on heating, and 18 of 27 that leave whole, which misses. Another 5 of its slowest cases hadn't ended. No rate was checked for a precursor of Mo, Ru or Hf, on a native oxide, or for any precursor on a layer.", "The layer is one packing in a small periodic cell, on an ideal slab, and a missing molecule repeats in every cell. A real layer has a range of gaps, and boundaries and dirt, and can spread aside to make room. A co-reactant can also change it, as by hydrolysing a silane's remaining ligands. So these numbers don't say whether a real film grows. No barrier in a layer has been checked against a measurement.", "Forty cases on layers were searched again, from another seed and with twice the effort. In r²SCAN+rVV10, 76 bound states moved by 0.06 eV on average (5% of the binding), and three were lower by 0.2 to 0.9 eV. 126 reactions' tops moved by 0.15 eV (13% of their mean distance from the gas's level): 12 were lower by 0.2 to 1.3 eV, and 14 higher by 0.2 to 1.0. Both searches share their potentials and their rules for sites, and can miss the same path.", "Outside the rates, energies are electronic ones, extrapolated to no smearing, with no zero-point, thermal or entropy terms and no spin–orbit coupling. They hold for this slab and coverage, and the slab's size wasn't varied for this case.", "These are calculated steps on ideal slabs, and no forecast of whether or where a film grows, even where the methods agree. A rule that we built on such steps called 22 of 50 published cases of selective deposition rightly (44%), where always saying “no selectivity” gets 25.", "The TaN(100) slab isn't in its lowest form. The values here count from the slab as it was prepared, unless they say otherwise. We didn't test whether a state has taken a lower form.", "Our TaN(100) has only three planes, which may be too few. "], "doubts": ["Real cubic TaN has vacancies. This perfect, thin slab distorts, which lifts one top N in four and lowers the energy by about 0.17 eV for each top Ta. That pattern is this cell's, not a measured one, and an adsorbate can change it."], "on_the_layer_with_one_molecule_missing": {"doubts": ["Some of these results are doubtful; see the notes after them."], "the_layer_alone": {"room_above_the_roomiest_site_Å": 5.6, "moments_muB": {"cell": 0.25}, "work_function_eV": 2.6, "dipole_e_Å": 1.02}, "binding": {"value": {"quantity": "adsorption energy of the whole precursor, which is negative where it binds", "eV": {"r²SCAN+rVV10": -6.79, "optB88-vdW": -6.18, "rev-vdW-DF2": -5.96}, "agreement": "The slab's 3 methods with dispersion agree on the sign, and span 0.83 eV, or 12% of r²SCAN+rVV10's value."}, "held_by": "bonding of its O to the face's Ta, bonding of its Mo to the face's N and bonding of its Cl to the face's Ta", "shortest_distances_Å": {"its Mo to the face's N": 2.06, "its O to the face's Ta": 1.83}, "height_of_its_Mo_above_the_undisturbed_layer's_highest_heavy_atom_Å": -1.7, "bader_charge_of_the_bound_molecule_e": -2.16, "notes": ["In optB88-vdW the atoms' moments differ much from r²SCAN+rVV10's in the bound precursor and the layer alone.", "In rev-vdW-DF2 the atoms' moments differ much from r²SCAN+rVV10's in the bound precursor and the layer alone."]}, "reactions": [{"sort": "scission of its Mo–Cl bond", "equation": "MoO₂Cl₂ → MoO₂Cl* + Cl*, where the product has changes beyond this equation (1 more Cl parted from the Mo)", "outcome": "DFT converged a saddle, which in the learned potential leads from the whole precursor to the products. On the way in between the inhibitors, the potential found no hump that lay above both its own top of the reaction and a level 1.1 eV under the gas.", "doubts": ["Some of these results are doubtful; see the notes after them."], "values": [{"quantity": "energy of the saddle, from the layer and the gas apart", "eV": {"r²SCAN+rVV10": -6.36, "optB88-vdW": -5.51, "rev-vdW-DF2": -5.3}, "agreement": "The slab's 3 methods with dispersion agree on the sign, and span 1.06 eV, or 17% of r²SCAN+rVV10's value."}, {"quantity": "barrier, from the bound precursor to the saddle", "eV": {"r²SCAN+rVV10": 0.43, "optB88-vdW": 0.67, "rev-vdW-DF2": 0.66}, "agreement": "The slab's 3 methods with dispersion span 0.24 eV, or 56% of r²SCAN+rVV10's value."}, {"quantity": "reaction energy with all the products on the surface, from the layer and the gas apart", "eV": {"r²SCAN+rVV10": -7.46, "optB88-vdW": -6.71, "rev-vdW-DF2": -6.28}, "agreement": "The slab's 3 methods with dispersion agree on the sign, and span 1.18 eV, or 16% of r²SCAN+rVV10's value."}], "notes": ["In optB88-vdW the atoms' moments differ much from r²SCAN+rVV10's in the reaction's top, the products on the surface and the layer alone.", "In rev-vdW-DF2 the atoms' moments differ much from r²SCAN+rVV10's in the reaction's top, the products on the surface and the layer alone."], "states": [{"state": "the reaction's top", "energy_eV": -6.36, "lengths_Å": {"Mo124–Cl127": 3.8, "Mo124–N81": 2.0, "Cl127–Ta65": 2.56}, "height_of_its_Mo_above_the_undisturbed_layer's_highest_heavy_atom_Å": -1.7, "bonded_neighbours_Å": {"Ta65": "N81 2.06, N96 2.11, N84 2.23, N49 2.25, N93 2.27, Cl127 2.56", "N81": "Mo124 2.00, Ta65 2.06, Ta38 2.16, Ta69 2.21, Ta66 2.25", "Mo124": "O126 1.85, O125 1.91, N81 2.00, Cl128 2.46", "Cl127": "Ta65 2.56, Ta77 2.98"}, "bader_charges_e": {"Ta65": 2.0, "N81": -1.63, "Mo124": 1.52, "Cl127": -0.71}, "moments_muB": {"cell": 0.06, "Ta65": 0.0, "N81": 0.0, "Mo124": 0.01, "Cl127": 0.0}, "work_function_eV": 3.11, "dipole_e_Å": 0.44}, {"state": "the products on the surface", "energy_eV": -7.46, "lengths_Å": {"Mo124–Cl127": 4.78, "Mo124–N81": 1.87, "Cl127–Ta65": 3.73}, "height_of_its_Mo_above_the_undisturbed_layer's_highest_heavy_atom_Å": -1.6, "other_changes_among_the_surface's_own_bonds": "Ta66–N81 and Ta70–N81 parted", "bonded_neighbours_Å": {"Ta65": "N81 2.06, N84 2.24, N96 2.30, N49 2.31, N93 2.32", "Cl127": "Ta77 2.43"}, "bader_charges_e": {"Ta65": 1.77, "N81": -1.42, "Mo124": 1.37, "Cl127": -0.69}, "moments_muB": {"cell": 0.1, "Ta65": -0.01, "N81": 0.0, "Mo124": 0.0, "Cl127": 0.0}, "work_function_eV": 3.36, "dipole_e_Å": 0.2}], "positions_Å": {"the reaction's top": "Ta38 6.34 6.31 8.51; N49 4.75 4.84 8.08; Ta65 4.36 4.46 10.26; Ta66 4.75 7.77 10.42; Ta69 7.86 4.87 10.36; Ta70 7.82 7.90 10.45; Ta77 1.48 4.59 10.29; N81 5.87 5.82 10.56; N84 6.07 3.05 10.41; N93 3.08 6.33 10.28; N96 3.01 2.84 10.30; Mo124 6.50 6.64 12.28; O125 4.92 7.72 12.36; O126 7.83 7.90 12.44; Cl127 3.35 4.53 12.61; Cl128 7.91 4.71 12.88"}, "notes_on_the_results": {"doubts": ["Bonds that the equation doesn't show have changed in the products on the surface (Mo124–Cl128 parted), and its energy includes that."]}}], "not_searched": ["No further reaction was searched, since in the learned potential the precursor reacts freely with the face itself."], "note_on_the_rates": "The bound precursor hardly leaves at these temperatures, so its metal is taken up however slowly it then reacts.", "rates": {"celsius": [250, 400, 550], "gas_pressure_Pa": 10, "log10_collisions_with_a_site_per_second": [4.2, 4.2, 4.1], "the_whole_molecule": {"vibrations": "estimated", "entropy_of_adsorption_J_per_mol_K_at_400_C_and_1_bar": -227, "desorption": {"log10_prefactor_per_second_at_400_C": 19.8, "arrhenius_activation_energy_eV_at_400_C": {"r²SCAN+rVV10": 6.71, "rev-vdW-DF2": 5.88, "optB88-vdW": 6.1}, "log10_rate_constant_per_second": {"r²SCAN+rVV10": [-44.9, -30.5, -21.3], "rev-vdW-DF2": [-36.9, -24.2, -16.2], "optB88-vdW": [-39.0, -25.9, -17.6], "spread": [8.0, 6.3, 5.1]}}, "log10_share_of_sites_taken_if_it_did_not_react": {"r²SCAN+rVV10": [0.0, 0.0, 0.0], "rev-vdW-DF2": [0.0, 0.0, 0.0], "optB88-vdW": [0.0, 0.0, 0.0], "spread": [0.0, 0.0, 0.0]}}, "reactions": [{"equation": "MoO₂Cl₂ → MoO₂Cl* + Cl*, where the product has changes beyond this equation (1 more Cl parted from the Mo)", "vibrations": "from the clean face and estimated", "over_its_transition_state_from_the_bound_molecule": {"log10_prefactor_per_second_at_400_C": 13.2, "arrhenius_activation_energy_eV_at_400_C": {"r²SCAN+rVV10": 0.49, "rev-vdW-DF2": 0.72, "optB88-vdW": 0.72}, "log10_rate_constant_per_second": {"r²SCAN+rVV10": [8.6, 9.6, 10.3], "rev-vdW-DF2": [6.3, 7.8, 8.8], "optB88-vdW": [6.3, 7.8, 8.8], "spread": [2.3, 1.8, 1.5]}}, "log10_reverse_rate_constant_per_second": {"r²SCAN+rVV10": [1.8, 4.2, 5.6], "rev-vdW-DF2": [2.9, 5.0, 6.4], "optB88-vdW": [0.8, 3.4, 5.0], "spread": [2.1, 1.6, 1.4]}, "log10_chance_that_a_colliding_molecule_reacts_before_it_leaves": {"r²SCAN+rVV10": [0.0, 0.0, 0.0], "rev-vdW-DF2": [0.0, 0.0, 0.0], "optB88-vdW": [0.0, 0.0, 0.0], "spread": [0.0, 0.0, 0.0]}, "log10_rate_per_site_per_second": {"r²SCAN+rVV10": [4.2, 4.1, 4.0], "rev-vdW-DF2": [3.3, 2.8, 2.5], "optB88-vdW": [4.2, 4.0, 3.6], "spread": [0.9, 1.3, 1.5]}}]}, "notes_on_the_results": {"doubts": ["The program warned of the electronic state or energy of the layer alone (changed order)."]}}, "run_times": ["annealing of the layer with the learned potential PET-MAD and D3(BJ), 2 runs (123 to 150 atoms): 246 to 316 s each on 16 vCPUs (Intel Xeon).", "search for the precursor's poses on the layer with the learned potential PET-MAD and D3(BJ), 2 runs (128 to 155 atoms): 523 to 683 s each on 16 vCPUs (AMD EPYC, Intel Xeon).", "search for the precursor's reaction in the layer with the learned potential PET-MAD and D3(BJ), 2 runs (128 to 155 atoms): 1,685 to 1,998 s each on 16 vCPUs (AMD EPYC, Intel Xeon).", "r²SCAN+rVV10 relaxation of a molecule in the DFT code, with the learned potential PET-MAD choosing the steps (5 atoms): 22 s on 8 vCPUs (AMD EPYC).", "r²SCAN+rVV10 single point of a molecule in the DFT code, with a search for lower electronic states (5 atoms): 33 s on 8 vCPUs (AMD EPYC).", "r²SCAN+rVV10 relaxation, with the learned potential PET-MAD choosing the steps, 9 runs (123 to 155 atoms): 388 to 3,312 s each on 16 vCPUs (AMD EPYC, Intel Xeon).", "anneals by molecular dynamics, and relaxations with a learned potential, and not DFT, 4 runs (128 to 155 atoms): 120 to 215 s each on one shared H100.", "r²SCAN+rVV10 single point, with a search for lower electronic states, 8 runs (123 to 155 atoms): 2,957 to 6,519 s each on 32 vCPUs (AMD EPYC, Intel Xeon).", "r²SCAN+rVV10 search for a saddle in the DFT code, with the learned potential PET-MAD choosing the steps, 3 runs (128 to 155 atoms): 1,397 to 2,365 s each on 16 vCPUs (AMD EPYC, Intel Xeon).", "r²SCAN+rVV10 single point, with a search for lower electronic states (155 atoms): 3,666 s on 60 vCPUs (AMD EPYC).", "rev-vdW-DF2 single point, with a search for lower electronic states, 9 runs (123 to 155 atoms): 419 to 1,565 s each on 32 vCPUs (AMD EPYC, Intel Xeon).", "optB88-vdW single point, with a search for lower electronic states, 9 runs (123 to 155 atoms): 509 to 735 s each on 32 vCPUs (AMD EPYC).", "rev-vdW-DF2 single point of a molecule in the DFT code, with a search for lower electronic states (5 atoms): 16 s on 8 vCPUs (AMD EPYC).", "optB88-vdW single point of a molecule in the DFT code, with a search for lower electronic states (5 atoms): 15 s on 8 vCPUs (AMD EPYC)."]}